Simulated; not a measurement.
{"formula": "La6Sb3P2Te", "space_group": "C2/m", "property": "optical response and colour of a metal", "method": {"name": "r²SCAN+rVV10", "program": "dft", "known_error": "In our tests on 21 metals, its reflectance near 633 nm missed the measured one by 4 percentage points in the median, but by 19 to 28 in copper, TiN and AuAl₂, and in an earlier test by 38 in VN."}, "notes": ["The spectrum is that of independent particles, without local fields or spin–orbit coupling. The free electrons' damping isn't calculated, but taken as 0.1 eV. The transitions between bands are smeared by 0.1 eV, and their lifetimes, which would smooth peaks and dips, are left out.", "A reflectance is a flat surface's at normal incidence, and the colour is that of its mirror reflection in daylight. They and ε are means over polarisations. The film is free-standing and has that mean ε, and the sunlight is AM1.5G. The sphere is far smaller than the wavelength, and a value for a range is a mean over photon energy. The dip is the lowest clear local minimum from 390 to 750 nm, and its place is only rough.", "r²SCAN+rVV10 misplaces the f levels of La, so the transitions from or to them are unreliable.", "The lowest plasmon is taken as the first energy at which ε₁ rises through zero with an ε₂ under 2, or under 5 if that zero is sharp. The strongest peak of energy loss can lie far higher."], "structure": {"cell": {"a": 19.561, "b": 4.484, "c": 9.018, "beta": 103.14}, "sites": [["La", "4i", 0.1711, 0, 0.6013], ["La", "4i", 0.1718, 0, 0.073], ["La", "4i", 0.4919, 0, 0.2401], ["Sb", "2a", 0, 0, 0], ["Sb", "4i", 0.3376, 0, 0.6669], ["P", "4i", 0.3319, 0, 0.1652], ["Te", "2c", 0, 0, 0.5]], "relaxed_in": "r²SCAN+rVV10", "starting_structure": "a calculated one from the Alexandria database"}, "values": {"unscreened_plasma_energy_of_free_electrons_eV": 2.62, "least_unscreened_plasma_energy_over_polarisations_eV": 2.45, "polarisation_of_plasmon_and_onset": "in the direction in which the crystal conducts best", "lowest_plasmon_eV": 0.75, "interband_onset_eV": 0.87, "width_of_clear_window_above_plasmon_eV": 0.13, "reflectance_percent": {"450 nm": 36, "550 nm": 33, "633 nm": 33, "650 nm": 33}, "permittivity_at_633_nm": {"ε1": 8.3, "ε2": 7.9}, "dip_in_reflectance": {"wavelength_nm": 580, "reflectance_percent": 32}, "interband_ε2": {"0.5 eV": 0.75, "0.75 eV": 0.43, "1 eV": 1.1, "1.25 eV": 3.7, "1.5 eV": 7.7, "2 eV": 7.7, "3 eV": 10, "5 eV": 7.9}, "colour_CIELAB": {"L*": 64, "a*": 0, "b*": -4, "C*": 4}, "sunlight_absorbed_by_an_opaque_piece_percent": 66, "daylight_through_a_10_nm_film_percent": 45, "width_of_hyperbolic_range_eV": 0.0, "absorption_of_a_small_sphere_in_water_um2_per_um3": {"400 to 700 nm": 11, "700 to 1350 nm": 3.4}, "mean_interband_ε2_from_800_to_2500_nm": 2.5}, "ground_state": {"method": "r²SCAN+rVV10", "program": "dft", "energy_above_hull_meV_per_atom": 34, "magnetic_order": "none"}, "notes_on_the_results": {"notes": ["The free electrons' plasma energy is 2.62 eV (2.8 along b, 2.7 at 33° from c and 2.4 at 20° from a). The plasmon is given for light polarised in the direction in which the crystal conducts best. With the transitions between bands, the lowest plasmon lies at 0.75 eV, where that polarisation's ε₁ rises through zero and ε₂, with the free electrons' part, is 2.3. With such a loss a zero counts only if its width is under a fifth of its energy, and this one's width is 0.11 eV, which depends on the assumed damping.", "Up to 8 eV, the mean ε₂ of the transitions between bands has local peaks of 8.8 at 1.7 eV, 10 at 3.1 eV and 9.1 at 5.7 eV. For light polarised in the direction in which the crystal conducts best, the ε₂ of the transitions between bands first reaches 1 at 0.87 eV. It stays under 1 from the plasmon up to 0.87 eV, which is a clear window of 0.13 eV.", "At 633 nm, depending on the polarisation, the reflectance runs from 31 to 36%, a contrast of 4 points by the unrounded values.", "Between 0.5 and 5 eV, a small sphere of it in water absorbs with its most prominent peak at 0.68 eV, where its cross-section for each volume is 27 μm² per μm³ and ε is −3.5 + 2.4i for the polarisation that absorbs most. By 5 eV that cross-section has risen further, to 46. The sphere's plasmon needs ε₁ near −3.5 and a small ε₂.", "From 5.67 eV to 5.78 eV, ε₁ is negative for one polarisation and positive for another. But to count as hyperbolic it has to be larger in size than ε₂ in both, and no such range is 0.05 eV wide. Within that stretch it comes nearest at 5.71 eV, where ε is −0.36 + 9.1i perpendicular to the ab plane and 0.41 + 8.9i along b."]}, "run_times": {"this_property": ["r²SCAN+rVV10 single point with independent-particle optics (12 atoms, 160 k-points, 80-point k-mesh for the optics, 245 bands, k·p interpolation between the k-points): 2.0 min on 16 vCPUs (AMD EPYC)."]}}